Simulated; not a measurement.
{"formula": "C21H16OS", "space_group": "P-1", "property": "band gap", "method": {"name": "HSE06, without phonons or spin–orbit coupling, but for the values that name the coupling", "program": "dft", "known_error": ""}, "notes": ["HSE06's band edges were sought on its k-mesh, at points where the ground state's bands lie at or near their edges, and where its own levels pointed to a narrower gap. So a place that symmetry doesn't fix is usually taken from those bands, and is only rough.", "Coordinates of k are in the reciprocal axes of the conventional cell."], "structure": {"cell": {"a": 8.901, "b": 9.15, "c": 11.583, "alpha": 112.58, "beta": 94.06, "gamma": 113.94}, "sites": [["C", "2i", 0.002, 0.2474, 0.4933], ["C", "2i", 0.0434, 0.2285, 0.3765], ["C", "2i", 0.0938, 0.4123, 0.604], ["C", "2i", 0.0919, 0.7694, 0.3343], ["C", "2i", 0.1185, 0.8695, 0.4648], ["C", "2i", 0.1118, 0.2478, 0.1311], ["C", "2i", 0.163, 0.6551, 0.1287], ["C", "2i", 0.1644, 0.2292, 0.0185], ["C", "2i", 0.1703, 0.8014, 0.235], ["C", "2i", 0.1768, 0.375, 0.3737], ["C", "2i", 0.2251, 0.5605, 0.6049], ["C", "2i", 0.2298, 0.3579, 0.2534], ["C", "2i", 0.2361, 0.6788, 0.0314], ["C", "2i", 0.2533, 0.9724, 0.2415], ["C", "2i", 0.2652, 0.5391, 0.4879], ["C", "2i", 0.3178, 0.8486, 0.038], ["C", "2i", 0.3263, 0.9949, 0.1434], ["C", "2i", 0.3364, 0.3196, 0.0256], ["C", "2i", 0.4037, 0.0569, 0.6651], ["C", "2i", 0.4022, 0.4495, 0.2592], ["C", "2i", 0.4549, 0.4305, 0.1467], ["H", "2i", -0.0231, 0.1788, 0.1237], ["H", "2i", 0.0223, 0.9, 0.7095], ["H", "2i", 0.0695, 0.1451, 0.9253], ["H", "2i", 0.1009, 0.5229, 0.1233], ["H", "2i", 0.2267, 0.5632, 0.9495], ["H", "2i", 0.2591, 0.0868, 0.3222], ["H", "2i", 0.2932, 0.6867, 0.6924], ["H", "2i", 0.3305, 0.9871, 0.7161], ["H", "2i", 0.3665, 0.6524, 0.4837], ["H", "2i", 0.3733, 0.8666, 0.961], ["H", "2i", 0.3872, 0.1273, 0.1485], ["H", "2i", 0.3783, 0.3034, 0.9379], ["H", "2i", 0.4103, 0.4992, 0.8455], ["H", "2i", 0.4617, 0.9814, 0.6063], ["H", "2i", 0.4968, 0.5317, 0.3525], ["H", "2i", 0.5037, 0.1892, 0.7356], ["O", "2i", 0.038, 0.4028, 0.7085], ["S", "2i", 0.2702, 0.0924, 0.5646]], "relaxed_in": "r²SCAN+rVV10", "starting_structure": "a measured one from the Crystallography Open Database"}, "values": {"band_gap_eV": 3.48, "gap_type": "indirect", "valence_top_at": "zone-boundary point k = (0, 0.5, 0)", "conduction_bottom_at": "near k = (0.14, −0.35, 0.16)", "least_direct_gap_eV": 3.51, "least_direct_gap_at": "near k = (0.04, −0.4, 0.08)", "band_gap_with_spin_orbit_eV": 3.48}, "ground_state": {"method": "r²SCAN+rVV10", "program": "dft", "energy_above_hull_meV_per_atom": 174, "band_gap_eV": 2.76, "magnetic_order": "none"}, "notes_on_the_results": {"notes": ["At their nearest, the two edges' k-points lie 0.26 Å⁻¹ apart.", "Spin–orbit coupling doesn't change the gap in r²SCAN on this structure, and so is taken not to change HSE06's."]}, "run_times": {"this_property": ["HSE06 single point with band energies (78 atoms, 12 k-points, bands at 9 k-points): 56 s on 32 vCPUs (Intel Xeon).", "r²SCAN single point, 2 runs (78 atoms): 14 s (12 k-points) and 43 s (60 k-points) on 16 vCPUs (Intel Xeon).", "r²SCAN single point with band energies, 3 runs (78 atoms, 12 k-points): from 23 s (bands at 15 k-points) to 55 s (bands at 69 k-points) on 16 vCPUs (Intel Xeon), summing to 2.2 min.", "r²SCAN+SOC single point with band energies (78 atoms, 12 k-points, with a search for the band edges over many further k-points): 62 s on 16 vCPUs (Intel Xeon).", "Together these used 96 vCPU-minutes.", "Of these, the runs added for a study of the band edges with spin–orbit coupling (methods run: r²SCAN, r²SCAN+SOC) used 66 vCPU-minutes.", "A calculation may also rest on runs that weren't added for it."]}}